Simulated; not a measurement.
{"fragment": "SiCl2", "formula": "SiCl2", "covered_by": "Si*, 18 in the cell, or 16.1 a nm²", "face": "CoSi₂(111)", "about": "Part of a network of reactions for the thermal atomic layer deposition of CoSi2 on itself. The slab was cut from the crystal at rev-vdW-DF2's lattice (a = 5.349 Å), and is 10.7 Å thick, with its lowest 50% of atoms held and Si outermost. In rev-vdW-DF2 it had the lowest surface energy of 18 endings of 9 low-index faces that aren't polar, each in its smallest cell, at chemical potentials midway between those of the film's equilibria with its two neighbouring solids. In rev-vdW-DF2's tests of this slab with Cl, CO and an adatom, a finer k-mesh than the energies' moved an energy of adsorption by up to 0.02 eV (1.6%), a wider cell (where the site was the same) by 0.01 eV (1.2%), and more held layers by 0.09 eV (7.5%), where the percentages are of those energies' mean size.", "method": "Plane-wave PAW DFT in our DFT code. rev-vdW-DF2 made the structures and vibrations, from starts that learned potentials proposed, and r²SCAN+rVV10, optB88-vdW and RPBE are single points on those structures. optB88-vdW is close kin to rev-vdW-DF2, so their agreement shows little. RPBE has no dispersion, so it binds large fragments too weakly, to the slab and to each other. A star marks what is adsorbed. Energies are electronic, with no zero-point energy unless they say so. PET-MAD ran with D3 dispersion. The slab is Co36Si72, with its lowest 54 atoms held, in a cell of 1.12 nm² by 30 Å, with a dipole correction. Its k-mesh is 2×2 shifted for structures and 3×3 shifted for energies, which are extrapolated from a Gaussian smearing of 0.2 eV. Each energy had a search for lower electronic states. rev-vdW-DF2's also tested for a magnet, and the other methods have spin only where it found one. In a bond or a structure the slab's atoms are marked (s) and the layer's (l), and z is from the slab's highest atom under the layer alone. Atoms count as bonded within 1.22 times the sum of their covalent radii plus 0.1 Å, and hollows of different stacking aren't told apart. Wavenumbers are with the slab held still, so by the reduced mass the stretch of a bond to one of its atoms is too low, by up to about half where that atom is much the lighter. The layer is held still too, so the stretch of a heavy atom's bond to one of its light atoms can be several times too low. The layer serves as the surface. Its atoms stay near their places in the lowest arrangement found in which all touch the slab, and none of the slab's moves by over about 1.8 Å. Each energy is taken against that layer alone. Whatever the equation names is added to the whole layer. Whether such a layer would form, or last at a process's temperature, isn't tested here.", "the_layer_alone_in_rev-vdW-DF2": {"copies_by_their_bonds": {"Si to 1 Si": 9, "Si to 1 Co and 3 Si": 9}, "contacts_of_bonding_length_between_copies": {"Si–Si": 27}}, "known_errors": ["Against 9 binding energies of H, O and small molecules on Ru, Rh and Ir, derived from measurements, the mean absolute error was 0.33 eV (29% of the mean size) in rev-vdW-DF2, 0.49 (43%) in r²SCAN+rVV10, 0.33 (29%) in optB88-vdW and 0.29 (25%) in RPBE. In rev-vdW-DF2, all of them were too strong. RPBE's error is mostly that of NH₃ and two alkanes, which it binds too weakly or not at all. In rev-vdW-DF2, 7 differences between them of over 0.2 eV (0.61 on average) were 25% off, and 100% had the right sign. So rev-vdW-DF2 missed our pass mark (0.2 eV and 25%, with differences under 50% off and 85% right in sign). Trends between faces are barely tested. No measured case had a halogen, a precursor or a large ligand, or was on Mo or a compound.", "That check is of clean faces. Among spectators only two values were checked, water's binding among O on Ru and CO's barrier to burning among O on Rh (with 0.44 of a layer, against the measured 0.5), and the mean absolute error was 0.18 eV (20% of the mean size) in rev-vdW-DF2, 0.33 (37%) in r²SCAN+rVV10, 0.18 (21%) in optB88-vdW and 0.27 (30%) in RPBE. These are too few for a pass.", "A lower arrangement may exist. A fragment that is no step's reactant has seldom had such a start.", "Of 161 random states and tops on covered faces, a search twice as long from another seed found one lower by over 0.1 eV for 29 (18%), by 1.12 eV at most, and only a higher one for 25. It found one for 1 of the 2 that had none.", "In 14 random cases with no spin in the narrower cells, VASP's r²SCAN+rVV10 gave the saddles' heights over their two ends within 0.008 eV of this program's on average (1.0% of their mean size), and 0.04 eV at worst."], "search": "The learned potential PET-MAD relaxed 112 starts, and then 64 changes to the lowest. Another learned potential relaxed the lowest again, with more starts. DFT relaxed 3 of the proposed structures.", "reaction": "SiCl2(g) → SiCl2*", "its_energy_eV": {"covered": {"rev-vdW-DF2": -1.71, "r²SCAN+rVV10": -2.12, "optB88-vdW": -1.69, "RPBE": -1.11, "range": "1.01 eV, 61% of their mean size (0.43 eV without RPBE)", "signs": "agree"}, "clean": {"rev-vdW-DF2": -2.25, "r²SCAN+rVV10": -2.75, "optB88-vdW": -2.19, "RPBE": -1.6}}, "rise_from_the_clean_face_eV": {"rev-vdW-DF2": 0.55, "r²SCAN+rVV10": 0.62, "optB88-vdW": 0.49, "RPBE": 0.49, "range": "0.13 eV, 24% of their mean size (0.13 eV without RPBE)", "signs": "agree"}, "in_rev-vdW-DF2": {"bonded": "Si to 2 Si", "bonded_on_the_clean_face": "Si to 1 Co and 1 Si", "bonds_to_the_slab_Å": {"Si2–Si(l)": [2.44, 2.44]}, "own_bonds_Å": {"Cl1–Si2": 2.08, "Si2–Cl3": 2.08}, "bader_charge_e": -0.06, "bader_charges_e": {"Cl1": -0.72, "Si2": 1.39, "Cl3": -0.72}, "work_function_eV": {"the_layer_alone": 5.13, "with_it": 5.1}, "wavenumbers_cm-1": "56 57 64 104 116 218 279 491 511", "structure_Å": "Cl1 0.00 0.00 5.51; Si2 0.00 -1.67 4.28; Cl3 0.01 -3.27 5.60; Si(l) -1.77 -1.61 2.60; Si(l) 1.77 -1.60 2.59"}, "run_times": ["a search for a fragment's layers with the learned potential PET-MAD (134 atoms): 4,875 s on 16 vCPUs (AMD EPYC).", "anneals by molecular dynamics, and relaxations with a learned potential, and not DFT (126 atoms): 145 s on one shared H100.", "relaxations with a learned potential, and not DFT, 2 runs (126 to 129 atoms): 2 to 17 s each on one shared H100.", "rev-vdW-DF2 relaxation of a slab in our DFT code, 5 runs (126 to 129 atoms): 55 to 222 s each on 16 vCPUs (AMD EPYC, Intel Xeon).", "rev-vdW-DF2 single point on a slab in our DFT code, with a search for lower electronic states, 4 runs (126 to 129 atoms): 33 to 470 s each on 16 vCPUs (AMD EPYC).", "a search for a fragment's poses with the learned potential PET-MAD (129 atoms): 636 s on 16 vCPUs (Intel Xeon).", "r²SCAN+rVV10 single point on a slab in our DFT code, with a search for lower electronic states, 2 runs (126 to 129 atoms): 220 s each on 16 vCPUs (AMD EPYC).", "optB88-vdW single point on a slab in our DFT code, with a search for lower electronic states, 2 runs (126 to 129 atoms): 64 to 67 s each on 16 vCPUs (AMD EPYC).", "RPBE single point on a slab in our DFT code, with a search for lower electronic states, 2 runs (126 to 129 atoms): 60 to 71 s each on 16 vCPUs (AMD EPYC, Intel Xeon).", "rev-vdW-DF2 force constants of an adsorbate by finite differences in our DFT code (129 atoms): 666 s on 16 vCPUs (Intel Xeon)."]}